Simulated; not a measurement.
{"step": "cyclo[C(CCHO)CCHCHCH]* → cyclo[C(CCH)CCHCHCH]* + O*", "covered_by": "O*, 16 in the cell, or 15.0 a nm²", "face": "Rh(211)", "about": "Part of a network of reactions for the thermal atomic layer deposition of Rh on itself. The slab was cut from the crystal at rev-vdW-DF2's lattice (a = 3.811 Å), and is 8.4 Å thick, with its lowest 50% of atoms held. It has (111) terraces three atoms wide, between (100) steps. In rev-vdW-DF2's tests of this slab with Cl, CO and an adatom, a finer k-mesh than the energies' moved an energy of adsorption by up to 0.02 eV (1.3%), a wider cell (where the site was the same) by 0.006 eV (0.4%), and more held layers by 0.03 eV (1.7%), where the percentages are of those energies' mean size. The clean slab has no moment in rev-vdW-DF2, but r²SCAN+rVV10 has a magnetic state that is 2 meV an atom lower, which isn't used.", "method": "Plane-wave PAW DFT in our DFT code. rev-vdW-DF2 made the structures and vibrations, from starts that learned potentials proposed, and r²SCAN+rVV10, optB88-vdW and RPBE are single points on those structures. optB88-vdW is close kin to rev-vdW-DF2, so their agreement shows little. RPBE has no dispersion, so it binds large fragments too weakly, to the slab and to each other. A star marks what is adsorbed. Energies are electronic, with no zero-point energy unless they say so. PET-MAD ran with D3 dispersion. The slab is Rh72, with its lowest 36 atoms held, in a cell of 1.07 nm² by 27.5 Å, with a dipole correction. Its k-mesh is 2×2 shifted for structures and 3×3 for energies, which are extrapolated from a Gaussian smearing of 0.2 eV. Each energy had a search for lower electronic states. rev-vdW-DF2's also tested for a magnet, and the other methods have spin only where it found one. In a bond or a structure the slab's atoms are marked (s) and the layer's (l), and z is from the slab's highest atom under the layer alone. Atoms count as bonded within 1.22 times the sum of their covalent radii plus 0.1 Å, and hollows of different stacking aren't told apart. Wavenumbers are with the slab held still, so by the reduced mass the stretch of a bond to one of its atoms is too low, by up to about half where that atom is much the lighter. The layer is held still too, so the stretch of a heavy atom's bond to one of its light atoms can be several times too low. The layer's copies are spectators, and whatever the equation names is added to them. Every structure has that same count, which stay whole on the slab but are arranged anew, and its energy is taken against the layer alone, as its own search arranged it, which needn't be the lowest way. What is added can squeeze the spectators into the rest of a small cell, which can cost more than on a wide face at this coverage. Only a metal atom that is added, bare or in a complex, may bond to spectators, and not if one of its ligands is their like. Any other bond to one counts as another species, and so as another step. Whether such a layer would form, or last at a process's temperature, isn't tested here. Each reactant and product is at its lowest found, in a cell of its own with the whole layer.", "the_layer_alone_in_rev-vdW-DF2": {"copies_by_their_bonds": {"O to 3 Rh": 10, "O to 2 Rh": 4, "O to 4 Rh": 2}}, "search": "The learned potential PET-MAD began 36 scans and 80 guesses with the bonds half made, tried tops in 144 further arrangements of the spectators, and refined the lowest.", "known_errors": ["Against 15 barriers of small molecules on Ru, Rh, Ir and NiAl, derived from measurements (three are those of functionals that match molecular beams, one of them RPBE), the mean absolute error was 0.41 eV (46% of the mean size) in rev-vdW-DF2, 0.50 (55%) in r²SCAN+rVV10, 0.35 (39%) in optB88-vdW and 0.16 (18%) in RPBE. On average rev-vdW-DF2 put the 7 from the gas 0.56 eV (77%) too low, the 5 splittings on the surface 0.29 eV (31%) too low and the 3 recombinations 0.28 eV (22%) too high. In rev-vdW-DF2, 29 differences between them of over 0.2 eV (0.87 on average) were 58% off, and 86% had the right sign. So rev-vdW-DF2 missed our pass mark (0.2 eV and 25%, with differences under 50% off and 85% right in sign). RPBE met it. Trends between faces are barely tested. No measured case had a halogen, a precursor or a large ligand, or was on Mo or a silicide.", "That check is of clean faces. Among spectators only two values were checked, water's binding among O on Ru and CO's barrier to burning among O on Rh (with 0.44 of a layer, against the measured 0.5), and the mean absolute error was 0.18 eV (20% of the mean size) in rev-vdW-DF2, 0.33 (37%) in r²SCAN+rVV10, 0.18 (21%) in optB88-vdW and 0.27 (30%) in RPBE. These are too few for a pass.", "A lower arrangement may exist. A fragment that is no step's reactant has seldom had such a start.", "Of 161 random states and tops on covered faces, a search twice as long from another seed found one lower by over 0.1 eV for 29 (18%), by 1.12 eV at most, and only a higher one for 25. It found one for 1 of the 2 that had none.", "In 14 random cases with no spin in the narrower cells, VASP's r²SCAN+rVV10 gave the saddles' heights over their two ends within 0.008 eV of this program's on average (1.0% of their mean size), and 0.04 eV at worst."], "outcome": "Its barrier is unknown, which doesn't show that the step is slow. At the top that was found, a spectator had reacted or been pushed off, or an atom of the slab had left its site. That may mean that the layer leaves it no room or reacts with it, or only that the search failed.", "reaction_energy_eV": {"covered": {"rev-vdW-DF2": 1.67, "r²SCAN+rVV10": 1.84, "optB88-vdW": 1.67, "RPBE": 1.34, "range": "0.50 eV, 31% of their mean size (0.17 eV without RPBE)", "signs": "agree"}, "clean": {"rev-vdW-DF2": -0.21, "r²SCAN+rVV10": -0.19, "optB88-vdW": -0.2, "RPBE": -0.27}}, "doubts": ["Some of these results are doubtful; see the notes after them."], "notes_on_the_results": {"doubts": ["cyclo[C(CCHO)CCHCHCH]*, with the layer, moves an atom of the slab by about 1.67 Å, so it doesn't simply lie on the face as that was cut.", "cyclo[C(CCH)CCHCHCH]*, with the layer, moves an atom of the slab by about 1.43 Å, so it doesn't simply lie on the face as that was cut."]}, "run_times": ["a search for a fragment's layers with the learned potential PET-MAD (97 atoms): 5,657 s on 16 vCPUs (AMD EPYC).", "anneals by molecular dynamics, and relaxations with a learned potential, and not DFT (88 atoms): 49 s on one shared H100.", "relaxations with a learned potential, and not DFT (88 atoms): 1 s on one shared H100.", "rev-vdW-DF2 relaxation of a slab in our DFT code, 4 runs (88 atoms): 73 to 171 s each on 16 vCPUs (AMD EPYC, Intel Xeon).", "rev-vdW-DF2 single point on a slab in our DFT code, with a search for lower electronic states, 4 runs (88 to 100 atoms): 38 to 1,147 s each on 16 vCPUs (AMD EPYC, Intel Xeon).", "a search for a fragment's poses with the learned potential PET-MAD (84 atoms): 833 s on 16 vCPUs (AMD EPYC).", "a search for a step's saddles with the learned potential PET-MAD, 2 runs (84 to 100 atoms): 1,404 to 1,932 s each on 16 vCPUs (AMD EPYC).", "a search for a fragment's poses among spectators with the learned potential PET-MAD (100 atoms): 942 s on 16 vCPUs (AMD EPYC).", "rev-vdW-DF2 search for a saddle and its ends in our DFT code, with the learned potential PET-MAD choosing the steps (100 atoms): 1,260 s on 16 vCPUs (AMD EPYC).", "r²SCAN+rVV10 single point on a slab in our DFT code, with a search for lower electronic states, 2 runs (88 to 100 atoms): 198 to 526 s each on 16 vCPUs (AMD EPYC, Intel Xeon).", "optB88-vdW single point on a slab in our DFT code, with a search for lower electronic states, 2 runs (88 to 100 atoms): 54 to 63 s each on 16 vCPUs (AMD EPYC).", "RPBE single point on a slab in our DFT code, with a search for lower electronic states, 2 runs (88 to 100 atoms): 39 to 54 s each on 16 vCPUs (AMD EPYC).", "rev-vdW-DF2 force constants of an adsorbate by finite differences in our DFT code, 2 runs (100 atoms): 654 to 1,342 s each on 16 vCPUs (AMD EPYC, Intel Xeon)."]}